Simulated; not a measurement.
{"formula": "Ge5Si11", "space_group": "Cm", "property": "surface energy and band edges", "of": {"face": "(1 0 0)", "terminations": ["GeSi3, with GeSi3 at 0.79 Å, GeSi3 at 3.17 Å, GeSi3 at 3.96 Å and GeSi3 at 6.33 Å beneath it as cut", "Ge2Si2, with GeSi3 at 0.80 Å and Ge2Si2 at 3.19 Å beneath it as cut"]}, "method": {"name": "r²SCAN on a slab, with HSE06 for the band edges that are marked so", "program": "dft", "known_error": "In our tests on ten faces, ionisation energies were on average 0.4 eV off in HSE06 and 0.8 in r²SCAN, and up to 1.1 and 1.7 too low (MgO), and seven faces' affinities 0.3 and 0.4 eV off on average, and up to 0.9 and 1.2; the surface energy is untested."}, "notes": ["The band edges are the crystal's own, and leave out the face's states in the gap, which either side may hold.", "The cut breaks 3.8 Si–Si (2.36 Å), 1.9 Ge–Ge (2.45 Å) and 1.9 Ge–Si (2.41 Å) bonds per nm², for the two new faces together.", "The slab's two sides differ, so its energy and stress are their means, and any pair of numbers is in the order of the terminations.", "The slab is bare and stoichiometric. A learned potential (PET-OMat) chose its cut and starting positions, from which r²SCAN relaxed it, with its middle held. A reconstruction may have been missed."], "caution": "Some of these results are doubtful; see the notes after them.", "values": {"mean_surface_energy_J_per_m2": 1.34, "ionisation_energy_eV": [4.88, 4.89], "electron_affinity_eV": [4.17, 4.17], "ionisation_energy_hse06_eV": [5.1, 5.1], "electron_affinity_hse06_eV": [4.06, 4.05], "empty_surface_states_below_conduction_bottom_eV": 0.55, "mean_tensile_surface_stress_averaged_over_directions_N_per_m": 1.3, "outer_atoms_move_out_from_slab_middle_A": [{"Si": {"least": -0.94, "greatest": 0.43}, "Ge": 0.49}, {"Ge": {"least": -0.83, "greatest": 0.49}, "Si": {"least": -0.91, "greatest": 0.45}}]}, "structure": {"cell": {"a": 27.809, "b": 3.895, "c": 13.492, "beta": 113.83}, "sites": [["Ge", "2a", 0, 0, 0], ["Ge", "2a", 0.028, 0, 0.3565], ["Ge", "2a", 0.1241, 0, 0.4375], ["Ge", "2a", 0.4036, 0, 0.1725], ["Ge", "2a", 0.528, 0, 0.6073], ["Ge", "2a", 0.6534, 0, 0.0443], ["Ge", "2a", 0.7478, 0, 0.6263], ["Ge", "2a", 0.7795, 0, 0.4808], ["Ge", "2a", 0.8702, 0, 0.0582], ["Ge", "2a", 0.9038, 0, 0.9169], ["Si", "2a", 0.0295, 0, 0.8557], ["Si", "2a", 0.1222, 0, 0.9321], ["Si", "2a", 0.1537, 0, 0.7935], ["Si", "2a", 0.1549, 0, 0.2944], ["Si", "2a", 0.2475, 0, 0.3697], ["Si", "2a", 0.2467, 0, 0.8731], ["Si", "2a", 0.279, 0, 0.2312], ["Si", "2a", 0.2797, 0, 0.7366], ["Si", "2a", 0.372, 0, 0.3137], ["Si", "2a", 0.3721, 0, 0.8071], ["Si", "2a", 0.4039, 0, 0.6694], ["Si", "2a", 0.497, 0, 0.7498], ["Si", "2a", 0.4976, 0, 0.2463], ["Si", "2a", 0.5304, 0, 0.1109], ["Si", "2a", 0.623, 0, 0.1881], ["Si", "2a", 0.6228, 0, 0.6863], ["Si", "2a", 0.6539, 0, 0.5482], ["Si", "2a", 0.7482, 0, 0.1236], ["Si", "2a", 0.7762, 0, 0.9805], ["Si", "2a", 0.8741, 0, 0.5619], ["Si", "2a", 0.9033, 0, 0.4206], ["Si", "2a", 0.9959, 0, 0.4966]], "relaxed_in": "r²SCAN", "starting_structure": "a calculated one from the Open Quantum Materials Database", "slab": {"atoms": 64, "thickness_A": 25.4, "surface_cell": {"a": 3.9, "b": 13.49, "gamma": 90.0}}}, "ground_state": {"method": "r²SCAN", "program": "dft", "energy_above_hull_meV_per_atom": 7, "magnetic_order": "none"}, "notes_on_the_results": {"notes": ["Relaxing forms new Si–Si bonds of 2.45 Å in place of severed ones.", "It moves Si atoms by up to 1.5 Å, so the values are of a face that has rearranged, and may no longer end as it was cut.", "HSE06 was run on a mesh that is coarse for a slab with no gap, so its band edges are less sure.", "Another cut of this face gives 1.39 J/m², as the mean of its two sides.", "The remaining notes are on the crystal's structure and ground state.", "At its size, the gap in r²SCAN is typically 20 to 40% too narrow, by our tests, and can be under half the real one."]}, "run_times": {"this_property": ["The learned potential PET-OMat, first guess at the structure, which DFT may not use (32 atoms): 10 s on 4 vCPUs (Intel Xeon).", "The learned potential PET-OMat, screening and relaxations of candidate slabs, 4 runs: from 53 s (at most 128 atoms, 1 face) to 8.1 min (at most 128 atoms, 14 faces) on 16 vCPUs, summing to 13 min.", "r²SCAN single point, 35 runs: from 10 s (32 atoms, 12 k-points, cell with vacuum) to 10 min (128 atoms, 28 k-points, cell with vacuum) on 16 vCPUs, summing to 85 min.", "r²SCAN single point (32 atoms, 10 k-points, cell with vacuum): 36 s on 4 vCPUs (Intel Xeon).", "r²SCAN relaxation in a fixed cell, 14 runs (cell with vacuum): from 41 s (32 atoms, 12 k-points, 18 steps) to 11 min (192 atoms, 9 k-points, 7 steps) on 16 vCPUs, summing to 47 min.", "r²SCAN single point with band energies, 7 runs: from 15 s (32 atoms, 40 k-points, bands at 1 k-point) to 5.7 min (128 atoms, 8 k-points, bands at 17 k-points, cell with vacuum) on 16 vCPUs, summing to 17 min.", "HSE06 single point with band energies (32 atoms, 20 k-points, bands at 3 k-points): 80 s on 32 vCPUs (Intel Xeon).", "HSE06 single point, 6 runs (cell with vacuum): from 2.1 min (32 atoms, 10 k-points) to 21 min (128 atoms, 4 k-points) on 16 vCPUs, summing to 34 min.", "Together these used 53 vCPU-hours.", "These runs were for 6 cuts of its faces together."]}}